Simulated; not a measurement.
{"formula": "Nb10Si3B3", "space_group": "Fmm2", "property": "optical response and colour of a metal", "method": {"name": "r²SCAN", "program": "dft", "known_error": "In our tests on 21 metals, its reflectance near 633 nm missed the measured one by 4 percentage points in the median, but by 19 to 28 in copper, TiN and AuAl₂, and in an earlier test by 38 in VN."}, "notes": ["The spectrum is that of independent particles, without local fields or spin–orbit coupling. The free electrons' damping isn't calculated, but taken as 0.1 eV. The transitions between bands are smeared by 0.1 eV, and their lifetimes, which would smooth peaks and dips, are left out.", "A reflectance is a flat surface's at normal incidence, and the colour is that of its mirror reflection in daylight. They and ε are means over polarisations. The film is free-standing and has that mean ε, and the sunlight is AM1.5G. The sphere is far smaller than the wavelength, and a value for a range is a mean over photon energy.", "The lowest plasmon is taken as the first energy at which ε₁ rises through zero with an ε₂ under 2, or under 5 if that zero is sharp. The strongest peak of energy loss can lie far higher. Over 8 eV ε₁ often grazes zero, so the plasmon can be many eV wide, and another zero could have counted. Its energy hasn't been tested against measurement."], "values": {"unscreened_plasma_energy_of_free_electrons_eV": 2.66, "least_unscreened_plasma_energy_over_polarisations_eV": 2.61, "polarisation_of_plasmon_and_onset": "none, as they are those of the mean ε", "lowest_plasmon_eV": 21.04, "interband_onset_eV": null, "reflectance_percent": {"450 nm": 48, "550 nm": 51, "633 nm": 52, "650 nm": 53}, "permittivity_at_633_nm": {"ε1": 4.7, "ε2": 22}, "interband_ε2": {"0.5 eV": 61, "0.75 eV": 51, "1 eV": 42, "1.25 eV": 33, "1.5 eV": 27, "2 eV": 22, "3 eV": 17, "5 eV": 13}, "colour_CIELAB": {"L*": 77, "a*": 0, "b*": 3, "C*": 3}, "sunlight_absorbed_by_an_opaque_piece_percent": 44, "daylight_through_a_10_nm_film_percent": 22, "width_of_hyperbolic_range_eV": 0.0, "absorption_of_a_small_sphere_in_water_um2_per_um3": {"400 to 700 nm": 12, "700 to 1350 nm": 4.4}, "mean_interband_ε2_from_800_to_2500_nm": 42}, "structure": {"cell": {"a": 8.94, "b": 11.705, "c": 8.987}, "sites": [["Nb", "8c", 0, 0.1383, 0], ["Nb", "8c", 0, 0.1418, 0.3291], ["Nb", "8d", 0.2463, 0, 0.9171], ["Nb", "16e", 0.1732, 0.1415, 0.6734], ["Si", "4a", 0, 0, 0.5497], ["Si", "8b", 0.25, 0.25, 0.422], ["B", "4a", 0, 0, 0.7918], ["B", "8d", 0.1136, 0, 0.1678]], "relaxed_in": "r²SCAN", "starting_structure": "a calculated one from the Materials Project"}, "ground_state": {"method": "r²SCAN", "program": "dft", "energy_above_hull_meV_per_atom": 10, "magnetic_order": "none"}, "notes_on_the_results": {"notes": ["The free electrons' plasma energy is 2.66 eV (2.7 along a, 2.6 along b and 2.6 along c). The mean ε₁ first rises through zero at 0.36 eV, but with an ε₂ of 80 that is too damped to count as a plasmon. The lowest zero that is sharp, or has little loss, is the plasmon at 21.04 eV.", "The mean ε₂ of the transitions between bands is already over 1 at 0.3 eV, the lowest energy that is looked at, so no onset is given. A clear window, in which it stays under 1 just above the plasmon, is looked for only where the plasmon lies under 5 eV.", "At 633 nm, depending on the polarisation, it reflects 54% along a, 51% along b and 53% along c, a contrast of 3 points.", "The absorption of a small sphere of it in water has no strong, clear peak between 0.5 and 5 eV, but rises to 41 μm² per μm³ by 5 eV. The sphere's plasmon needs ε₁ near −3.5 and a small ε₂.", "From 4.44 eV to 4.84 eV, ε₁ is negative for one polarisation and positive for another, and that is the widest of several such stretches. But to count as hyperbolic it has to be larger in size than ε₂ in both, and no such range is 0.05 eV wide. Within that stretch it comes nearest at 4.65 eV, where ε is −0.90 + 13i along a, 1.0 + 15i along b and 0.04 + 14i along c."]}, "run_times": {"this_property": ["r²SCAN single point with independent-particle optics (16 atoms, 245 k-points, 198 bands, k·p interpolation between the k-points): 3.8 min on 4 vCPUs (AMD EPYC)."]}}